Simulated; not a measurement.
{"formula": "Ga7AlAs8", "space_group": "F-43m", "property": "a dopant's or impurity's charge states, levels and formation energy", "of": {"defect": "I on As's site", "site": ["As", "16e", 0.3751, 0.3751, 0.3751]}, "series": ["Guests on As's site in Ga7AlAs8 (F-43m)", "I on As's site in different crystals"], "results": {"r²SCAN": {"method": {"name": "r²SCAN supercell at one k-point, searched from several starting structures in PBEsol, corrected for its size, and set against HSE06's band edges, with the energies of the states that are stable or nearly so from a larger supercell of 128 atoms at four k-points", "program": "VASP 6.6.1 for the supercells and the alignment of the band edges, and our DFT code for the host's permittivities, gap in HSE06 and competing phases, with our own scripts for the search, the relaxations and the size correction", "known_error": "As it's run here, against 16 measured levels of s and p elements on a site (12 in Si or Ge), this method was 0.09 eV off on average, or 7% of the gap (34% at worst), where guessing mid-gap is 31% off. That passed our mark. It gave no value for 2 more. The tests of the method as it's run here weren't blind: the calculation, and our rules for which values count, were refined after results on those cases had been seen, though nothing was fitted to them. Formation energies were checked only for 8 interstitial 3d metals in Si, and were 0.43 eV (16%) from measured ones on average, and mostly too low.", "formation_energies": "They are VASP's, all lowered by 0.03 eV, which is our DFT code's difference from it on single points at a charge of +2, each with its own elements. That is because VASP's PAW files here are lighter."}, "values": {"host_band_gap_in_HSE06_eV": 1.48, "stable_charges": [2, 0], "further_charges_may_be_stable": true, "transition_levels": [{"charges": "+2/0", "above_valence_band_eV": 1.33, "below_conduction_band_eV": 0.15}], "formation_energy_with_fermi_level_at_valence_band_top_eV": {"+2": 0.57, "0": 3.24}, "formation_energy_with_fermi_level_in_mid_gap_eV": 2.05, "growth_for_these_energies": {"favours_the_defect": "most", "chemical_potentials_from_elements_at_0_K_eV": {"I": -1.06, "As": -0.9}, "in_equilibrium_with": ["elemental Ga", "I₂ gas at 1000 K and 1 bar", "solid GaAs from the Materials Project"]}}, "bader_charges": {"method": "Bader's partition of r²SCAN's density in our DFT code, on VASP's structures and spins, in units of e. They are usually much smaller than formal charges.", "by_the_cell's_charge": {"+2": {"guest": -0.53, "atom_that_it_replaces": -1.11, "nearest_neighbours": [{"element": "Ga", "count": 3, "mean_charge": 0.78, "in_the_perfect_crystal": 0.77}, {"element": "Al", "count": 1, "mean_charge": 2.08, "in_the_perfect_crystal": 2.1}]}, "0": {"guest": -0.58, "atom_that_it_replaces": -1.11, "nearest_neighbours": [{"element": "Ga", "count": 2, "mean_charge": 0.76, "in_the_perfect_crystal": 0.77}, {"element": "Al", "count": 1, "mean_charge": 2.09, "in_the_perfect_crystal": 2.1}]}}}, "second_code": {"method": "Our DFT code repeated the stable states in r²SCAN as single points on VASP's structures and spins, with its own PAW files and its own energies of the elements. It then searched each for a lower electronic state, with the spin free and the atoms held. The structures, the band edges, any change in a larger supercell and any hydrogen-like estimate are taken from the first calculation, so those aren't checked.", "levels_above_valence_band": {"(+2/0)": {"VASP_eV": 1.33, "dft_eV": 1.34, "difference_as_percent_of_the_gap": 0.6}}, "formation_energy_from_the_elements_in_mid_gap": {"VASP_eV": 1.93, "dft_eV": 1.9, "difference_as_percent": -1.7}, "search_by_charge": {"+2": "It found no state more than 0.05 eV lower.", "0": "It found no state more than 0.05 eV lower."}}}, "HSE06": {"method": {"name": "HSE06 supercell at one k-point, with the atoms relaxed from where r²SCAN left them after a search in PBEsol, and corrected for its size, with r²SCAN's changes of energy in a larger supercell of 128 atoms at four k-points", "program": "Our DFT code, after the semilocal runs in VASP 6.6.1, with our own scripts for the search, the relaxations and the size correction", "known_error": "As it's run here, against 18 measured levels of s and p elements on a site (13 in Si or Ge), this method was 0.08 eV off on average, or 9% of the gap (36% at worst), and mostly too high, where guessing mid-gap is 32% off. That passed our mark. The tests of the method as it's run here weren't blind: the calculation, and our rules for which values count, were refined after results on those cases had been seen, though nothing was fitted to them."}, "values": {"host_band_gap_eV": 1.48, "stable_charges": [2, 0], "further_charges_may_be_stable": true, "transition_levels": [{"charges": "+2/0", "above_valence_band_eV": 1.42, "below_conduction_band_eV": 0.06}]}}, "DD-RSH-CAM": {"method": {"name": "DD-RSH-CAM supercell at one k-point, with the atoms relaxed from where r²SCAN left them after a search in PBEsol, and corrected for its size, with r²SCAN's changes of energy in a larger supercell of 128 atoms at four k-points", "program": "Our DFT code, after the semilocal runs in VASP 6.6.1, with our own scripts for the search, the relaxations and the size correction", "known_error": "As it's run here, against 16 measured levels of s and p elements on a site (13 in Si or Ge), this method was 0.10 eV off on average, or 10% of the gap (42% at worst), and mostly too high, where guessing mid-gap is 31% off. That passed our mark. It gave no value for 2 more. The tests of the method as it's run here weren't blind: the calculation, and our rules for which values count, were refined after results on those cases had been seen, though nothing was fitted to them."}, "values": {"host_band_gap_eV": 1.71, "stable_charges": [2, 0], "further_charges_may_be_stable": true, "transition_levels": [{"charges": "+2/0", "above_valence_band_eV": 1.44, "below_conduction_band_eV": 0.27}]}}}, "agreement": "The functionals r²SCAN, HSE06 and DD-RSH-CAM agree that this defect can turn positive (a donor level), and that it is stable at a charge of +2 and 0. A level counts here however deep it is, and needn't dope the crystal. Further charges may be stable in each. The one level that can be compared is (+2/0): r²SCAN, HSE06 and DD-RSH-CAM put it 90%, 96% and 84% of the way up their gaps, and differ by 12% of the gap. These results aren't independent: the hybrids start from r²SCAN's structures and spins, or from each other's, and try no other charge, and r²SCAN takes HSE06's band edges.", "formation_energy_from_the_elements_in_mid_gap": {"about": "The guest comes from its element at 0 K, and any atom that it replaces returns to its own, so no compound limits their chemical potentials. The Fermi level is in the middle of HSE06's gap, and each method has its own lowest charge there. The elements have r²SCAN's structures and magnetic orders in each method, but for weak moments and moves worth under 0.05 eV, and any change that r²SCAN found in a larger supercell is added in each. Unless it's noted otherwise, the r²SCAN and rev-vdW-DF2 values are VASP's, shifted by our DFT code's difference from it on single points in r²SCAN. The HSE06 value comes from the same code and supercells as its levels, with no dispersion forces. The rev-vdW-DF2 value comes from single points in VASP on r²SCAN's structures and spins, at each charge within 0.5 eV of the lowest in r²SCAN. HSE06's and rev-vdW-DF2's formation energies haven't been checked against measurements.", "r²SCAN": {"program": "VASP, shifted towards our DFT code", "charge": 2, "energy_eV": 1.9}, "HSE06": {"program": "our DFT code", "charge": 2, "energy_eV": 1.77, "by_charge_with_fermi_level_at_valence_band_top_eV": {"+2": 0.29, "0": 3.13}}, "rev-vdW-DF2": {"program": "VASP, shifted towards our DFT code", "charge": 2, "energy_eV": 1.8}, "agreement": {"on_the_sign": "they agree", "spread_eV": 0.13, "spread_as_percent_of_the_mean_size": 7}}, "explaining_quantities": {"about": "These are for the first supercell, and the charges that came out stable, except those whose energy is only an estimate. Each functional relaxes from the last one's structure, and stops once it's predicted to gain under 8 meV more (16 in r²SCAN, after its first step), so distances may be a few hundredths of an Å off its own minimum, or still the last one's. One k-point can split bonds that should be equal, by as much as 6% for a soft centre in a narrow gap, and so a splitting of that size doesn't show a real distortion. A guest's move off its site may be false too. Orbitals are Kohn–Sham ones at the supercell's one k-point, which misses the band edges, and count from that functional's own valence-band top with no correction for the cell's charge, so they aren't transition levels. The nearest atoms needn't all be bonded.", "host_band_edges_on_r²SCAN's_structure_with_the_mean_potentials_aligned": {"r²SCAN": {"valence_band_top_eV": 0.0, "conduction_band_bottom_eV": 1.06}, "HSE06": {"valence_band_top_eV": -0.17, "conduction_band_bottom_eV": 1.31}}, "host_static_permittivity_in_r²SCAN_principal_values": [13.1, 13.1, 13.1], "r²SCAN": {"moments_and_shares": "within VASP's atomic spheres", "nearest_atoms_of_the_replaced_atom_Å": {"Al": [2.45], "Ga": [2.45, 2.45, 2.45]}, "by_charge": {"+2": {"no_atom_moved_in_this_functional": true, "nearest_atoms_Å": {"Al": [2.78], "Ga": [2.83, 2.85, 2.87]}, "guest_off_its_site_Å": 0.03, "largest_move_of_a_host_atom_Å": 0.41, "the_cell's_moment_μB": 0, "highest_filled_orbital": {"eV": -0.33, "percent_on_the_guest": 1}, "lowest_empty_orbital": {"eV": 1.4, "percent_on_the_guest": 2}}, "0": {"nearest_atoms_Å": {"Al": [2.72], "Ga": [2.84, 2.86, 3.7]}, "guest_off_its_site_Å": 0.19, "largest_move_of_a_host_atom_Å": 1.43, "the_cell's_moment_μB": 0, "highest_filled_orbital": {"eV": 0.81, "percent_on_the_guest": 1}, "lowest_empty_orbital": {"eV": 1.54, "percent_on_the_guest": 1}}}}, "HSE06": {"moments_and_shares": "Hirshfeld's and Voronoi's, in our DFT code", "nearest_atoms_of_the_replaced_atom_Å": {"Al": [2.45], "Ga": [2.45, 2.45, 2.45]}, "by_charge": {"+2": {"nearest_atoms_Å": {"Al": [2.76], "Ga": [2.84, 2.88, 2.89]}, "guest_off_its_site_Å": 0.03, "largest_move_of_a_host_atom_Å": 0.42, "the_cell's_moment_μB": 0, "highest_filled_orbital": {"eV": -0.36, "percent_on_the_guest": 1}, "lowest_empty_orbital": {"eV": 1.8, "percent_on_the_guest": 3}}, "0": {"nearest_atoms_Å": {"Al": [2.72], "Ga": [2.84, 2.85, 3.67]}, "guest_off_its_site_Å": 0.21, "largest_move_of_a_host_atom_Å": 1.43, "the_cell's_moment_μB": 0, "highest_filled_orbital": {"eV": 0.93, "percent_on_the_guest": 1}, "lowest_empty_orbital": {"eV": 1.94, "percent_on_the_guest": 1}}}}, "DD-RSH-CAM": {"moments_and_shares": "Hirshfeld's and Voronoi's, in our DFT code", "nearest_atoms_of_the_replaced_atom_Å": {"Al": [2.44], "Ga": [2.46, 2.46, 2.46]}, "by_charge": {"+2": {"no_atom_moved_in_this_functional": true, "nearest_atoms_Å": {"Al": [2.78], "Ga": [2.83, 2.85, 2.88]}, "guest_off_its_site_Å": 0.03, "largest_move_of_a_host_atom_Å": 0.41, "the_cell's_moment_μB": 0, "highest_filled_orbital": {"eV": -0.36, "percent_on_the_guest": 1}, "lowest_empty_orbital": {"eV": 1.88, "percent_on_the_guest": 4}}, "0": {"nearest_atoms_Å": {"Al": [2.72], "Ga": [2.84, 2.85, 3.63]}, "guest_off_its_site_Å": 0.25, "largest_move_of_a_host_atom_Å": 1.42, "the_cell's_moment_μB": 0, "highest_filled_orbital": {"eV": 0.95, "percent_on_the_guest": 1}, "lowest_empty_orbital": {"eV": 2.04, "percent_on_the_guest": 1}}}}}, "structure": {"host": {"relaxed_in": "r²SCAN", "relaxed_by": "our DFT code", "cell": {"a": 11.34}, "sites": [["Ga", "4a", 0, 0, 0], ["Ga", "24g", 0.0002, 0.25, 0.25], ["Al", "4b", 0.5, 0.5, 0.5], ["As", "16e", 0.3751, 0.3751, 0.3751], ["As", "16e", 0.875, 0.875, 0.875]], "starting_structure": "an ordered model of a disordered alloy, made by putting other elements into a structure from the Materials Project or the Crystallography Open Database and relaxing it with the learned potential PET-OMat"}, "defect_in_r²SCAN": {"supercell_vectors_Å": [[0.0, 11.34, 0.0], [-11.34, 0.0, 0.0], [0.0, 0.0, 11.34]], "the_16_nearest_atoms_from_the_guest_by_charge_Å": {"+2": [["Al", 1.62, 1.62, 1.59], ["Ga", -1.62, -1.63, 1.64], ["Ga", -1.61, 1.67, -1.65], ["Ga", 1.69, -1.62, -1.67], ["As", -2.84, -0.01, -2.87], ["As", -0.01, -2.85, -2.87], ["As", -2.86, -2.87, -0.02], ["As", -0.01, 2.87, 2.85], ["As", -2.86, 0.04, 2.87], ["As", 2.88, -0.01, 2.85], ["As", 0.05, -2.86, 2.87], ["As", -2.86, 2.88, 0.02], ["As", 2.89, -2.86, 0.02], ["As", 2.88, 2.87, -0.04], ["As", 0.07, 2.89, -2.89], ["As", 2.9, 0.06, -2.89]], "0": [["Al", 1.64, 1.64, 1.43], ["Ga", 1.7, -1.5, -1.71], ["Ga", -1.5, 1.72, -1.72], ["Ga", -2.16, -2.16, 2.09], ["As", 0.15, -2.78, 2.75], ["As", -2.78, 0.15, 2.75], ["As", -2.78, -2.78, -0.24], ["As", 2.95, 0.09, 2.74], ["As", 0.09, 2.96, 2.74], ["As", 2.97, -2.78, -0.1], ["As", -2.78, 2.97, -0.11], ["As", 0.09, -2.76, -3.0], ["As", -2.76, 0.1, -3.0], ["As", 2.94, 2.94, -0.14], ["As", 2.95, 0.14, -2.97], ["As", 0.14, 2.96, -2.98]]}}}, "notes": {"on all the methods": ["Charges from +2 to 0 were calculated, in a supercell of 64 atoms whose images lie 11.3 Å apart. There, at one mean-value k-point, away from Γ, VASP relaxed 40 defect structures with PBEsol, and then, with r²SCAN, the best at each charge that the defect held. A relaxation stops, often at its first step in the second functional, once it is predicted to gain under 4 meV more in the first or 8 meV in the second (16 after its first step), and that gain is counted. One that runs out of steps may have up to 50 meV left. The size correction (after Kumagai and Oba) uses a static permittivity of 13.1. Of the structures in PBEsol, 16 began from random distortions on the reported site, at charges of +2 and 0, and two of these came to no usable end. Where PBEsol left other forms near the best there, the lowest few were relaxed in r²SCAN too. Last, one in PBEsol began from the best structure of a nearby charge. That stage found no clearly lower state that is counted. Since the first supercell's size can decide between close structures, one more of them, at a charge of 0, was relaxed in r²SCAN in a larger one too. No clearly lower state came of that. Each of two sites of As had its own search through the charges. The numbers here are for the site As1, on which the defect costs least in r²SCAN, to within 0.05 eV, at a charge of 0.", "No run was made at a negative charge, since the search stops where PBEsol shows no level of the defect's own for more electrons, so such a state isn't ruled out.", "The levels on the other site are only for information, and are from r²SCAN's energies in the first supercell, counted from HSE06's valence-band top. On As2 it costs 0.11 eV less in mid-gap, and has (+2/+1) shallow, about 0.026 eV from the conduction-band bottom by a hydrogen-like model; (+1/0) shallow, under 0.01 eV from the conduction-band bottom by a hydrogen-like model.", "Only the nearest neighbours are listed, so longer bonds may be left out.", "An element's sites are numbered in the order in which the structure lists them.", "Every value leaves out spin–orbit coupling, which in r²SCAN narrows the host's gap by 0.10 eV (10%).", "The host was relaxed with its symmetry kept. On a coarser k-mesh that both codes took, VASP's gap with the supercell's PAW files differs from our DFT code's in HSE06 by −0.015 eV (−1.0%), and in DD-RSH-CAM by −0.066 eV (−3.8%). The conduction-band bottom is set by our DFT code's gap, so depths below it from VASP's cells would change by as much against VASP's own.", "DD-RSH-CAM's share of exact exchange comes from the electronic permittivity in r²SCAN, and wasn't made self-consistent. Fitted to the screening in the random-phase approximation on r²SCAN's bands, its inverse range is 1.20 Å⁻¹.", "The search can still miss a lower structure. In 91 settled defects of a random sample, twelve further random starting structures at each charge that they held lowered the least energy at some Fermi level by over 0.1 eV in 11, in r²SCAN's first supercell. The median of those falls was 0.4 eV (17% of the gap), and the largest 1.9 eV. Counting unstable charges too, 27 of 424 states fell by over 0.1 eV. This record's values include no such further random structures.", "To scale any error here, 0.1 eV is 6.7% of this crystal's gap in HSE06. The tests and other runs of ours that the methods' notes cite mostly used earlier builds of the programs."], "on r²SCAN": ["Aligned by the mean electrostatic potential, HSE06's valence-band top lies 0.17 eV below r²SCAN's, and its conduction-band bottom 0.25 eV above r²SCAN's, whose gap is 1.06 eV with the supercell's settings. Unless it is said below, a deep level stays put while those edges move, so its depth changes by that edge's shift.", "With r²SCAN, VASP also relaxed the states that are stable or nearly so in a larger supercell, of 128 atoms whose images lie 16.0 Å apart, and corrected them likewise. That changed their energies by −0.02 eV at +2 and +0.16 eV at 0. In that cell they and the perfect crystal were last relaxed with four k-points in place of one, which by itself changed their energies by up to 0.02 eV. The results include those changes, while the structures are the first cell's. Any other charge takes the change of the nearest one that was repeated. Counting from the valence-band top, the first cell alone gave (+2/0) at 1.24 eV.", "The level (+2/0) takes more than one electron at once (negative U), and there the charge +1 lies 0.12 eV higher by a hydrogen-like estimate.", "At a charge of +2, it has 1 Al at 2.78 Å and 3 Ga at 2.83 to 2.87 Å, where As had 3 Ga at 2.45 Å and 1 Al at 2.45 Å. At a charge of 0, it has 1 Al at 2.72 Å and 2 Ga at 2.85 Å, where As had 3 Ga at 2.45 Å and 1 Al at 2.45 Å (of which 1 Ga is now 3.70 Å away), and one Ga atom has moved 1.4 Å away from the defect's site.", "These energies put the crystal 2 meV per atom above its competing phases of other formulas, which is within the functional's error, so it is taken as level with them, which narrows the chemical potentials' range or fixes them.", "I₂ is taken as no richer than at 1000 K and 1 bar, and all else is at 0 K.", "The chemical potentials rest on energies at 0 K in r²SCAN, by our DFT code, of the elements, the host and any competing phases, each relaxed within its symmetry and searched for lower magnetic states in small cells. Those phases were picked from lists of known and predicted crystals by earlier calculations and learned potentials' estimates, so one may have been missed. Unmeasured cells that seem to be only the host with a little of the guest weren't counted."], "on HSE06": ["Our DFT code then relaxed the perfect cell and two of the defect's structures in HSE06, on the same lattice. The perfect cell's atoms hardly moved. The valence-band top and the gap of 1.48 eV are HSE06's by our DFT code for the crystal's own cell, whose atoms were relaxed likewise, but on a k-mesh and with its symmetry kept. That hardly changed the gap.", "At each structure's end our DFT code searched for a lower electronic state, with the net spin free. The atoms were held in that search, so it can miss a state that is lower only once they have moved. For the states that count it found none more than 0.03 eV lower.", "With r²SCAN, VASP also relaxed the states that are stable or nearly so in a larger supercell, of 128 atoms whose images lie 16.0 Å apart, and corrected them likewise. That changed their energies by −0.02 eV at +2 and +0.16 eV at 0. In that cell they and the perfect crystal were last relaxed with four k-points in place of one, which by itself changed their energies by up to 0.02 eV. HSE06 wasn't run in that cell, and its energies at those charges are given the same changes. Any other charge takes the change of the nearest one that was repeated.", "As the Fermi level rises through the gap, the defect's charge goes from +2 to 0. (+2/0) lies 1.42 eV above the valence-band top and 0.06 eV below the conduction-band bottom. It takes more than one electron at once, but there the charge +1 lies 0.04 eV higher by a hydrogen-like estimate, so near that a negative U isn't shown. No negative state was found to be stable in the gap.", "Counting from the valence-band top, the study from r²SCAN's energies, in the same gap, has (+2/0) at 1.34 eV.", "At a charge of +2, it has 1 Al at 2.76 Å and 3 Ga at 2.84 to 2.89 Å, where As had 3 Ga at 2.45 Å and 1 Al at 2.45 Å. At a charge of 0, it has 1 Al at 2.72 Å and 2 Ga at 2.85 Å, where As had 3 Ga at 2.45 Å and 1 Al at 2.45 Å (of which 1 Ga is now 3.67 Å away), and one Ga atom has moved 1.4 Å away from the defect's site.", "The defect's own relaxation in HSE06 gained 0.01 eV at +2 and 0.01 eV at 0."], "on DD-RSH-CAM": ["Our DFT code then relaxed the perfect cell and two of the defect's structures in DD-RSH-CAM, on the same lattice. The perfect cell's atoms moved by up to 0.01 Å, which gained 0.00 eV, and the defect's structures were given the same moves beforehand. The valence-band top and the gap of 1.71 eV are DD-RSH-CAM's by our DFT code for the crystal's own cell, whose atoms were relaxed likewise, but on a k-mesh and with its symmetry kept. That hardly changed the gap. DD-RSH-CAM's share of exact exchange falls from 100% at short range to 9% at long range, which is the inverse of the crystal's electronic permittivity, and is half way between at 0.4 Å.", "At each structure's end our DFT code searched for a lower electronic state, with the net spin free. The atoms were held in that search, so it can miss a state that is lower only once they have moved. For the states that count it found none more than 0.03 eV lower.", "With r²SCAN, VASP also relaxed the states that are stable or nearly so in a larger supercell, of 128 atoms whose images lie 16.0 Å apart, and corrected them likewise. That changed their energies by −0.02 eV at +2 and +0.16 eV at 0. In that cell they and the perfect crystal were last relaxed with four k-points in place of one, which by itself changed their energies by up to 0.02 eV. DD-RSH-CAM wasn't run in that cell, and its energies at those charges are given the same changes. Any other charge takes the change of the nearest one that was repeated.", "As the Fermi level rises through the gap, the defect's charge goes from +2 to 0. (+2/0) lies 1.44 eV above the valence-band top and 0.27 eV below the conduction-band bottom. It takes more than one electron at once (negative U), and there the charge +1 lies 0.24 eV higher by a hydrogen-like estimate. No negative state was found to be stable in the gap.", "Counting from the valence-band top, the study from r²SCAN's energies, in HSE06's gap of 1.5 eV, has (+2/0) at 1.34 eV. That puts (+2/0) 0.15 eV below HSE06's conduction-band bottom.", "At a charge of +2, it has 1 Al at 2.78 Å and 3 Ga at 2.83 to 2.88 Å, where As had 1 Al at 2.44 Å and 3 Ga at 2.46 Å. At a charge of 0, it has 1 Al at 2.72 Å and 2 Ga at 2.85 Å, where As had 1 Al at 2.44 Å and 3 Ga at 2.46 Å (of which 1 Ga is now 3.63 Å away), and one Ga atom has moved 1.4 Å away from the defect's site.", "The defect's own relaxation in DD-RSH-CAM gained 0.00 eV at +2 and 0.01 eV at 0."]}, "run_times": ["HSE06 single point, with a search for lower states, in our DFT code (64 atoms): 180 s on 8 vCPUs (AMD EPYC).", "HSE06 relaxation, with a search for lower states, in our DFT code, 3 runs (64 atoms): 117 to 446 s each on 8 vCPUs (AMD EPYC, Intel Xeon).", "HSE06 band edges of the host in our DFT code, 2 runs (16 atoms): 17 to 40 s each on 16 vCPUs (AMD EPYC, Intel Xeon).", "HSE06 relaxation of the host's own cell in our DFT code (16 atoms): 37 s on 16 vCPUs (Intel Xeon).", "DD-RSH-CAM single point, with a search for lower states, in our DFT code (64 atoms): 259 s on 8 vCPUs (AMD EPYC).", "DD-RSH-CAM relaxation, with a search for lower states, in our DFT code, 3 runs (64 atoms): 169 to 915 s each on 8 vCPUs (AMD EPYC, Intel Xeon).", "DD-RSH-CAM band edges of the host in our DFT code (16 atoms): 20 s on 16 vCPUs (AMD EPYC).", "DD-RSH-CAM relaxation of the host's own cell in our DFT code (16 atoms): 61 s on 8 vCPUs (AMD EPYC).", "DD-RSH-CAM band edges of the host in our DFT code (16 atoms): 48 s on 8 vCPUs (AMD EPYC).", "HSE06 single point of a reference in our DFT code, 2 runs (2 to 4 atoms): 17 to 28 s each on 8 vCPUs (AMD EPYC).", "r²SCAN single point, with a search for lower states, in our DFT code, 3 runs (64 atoms): 52 to 70 s each on 8 vCPUs (AMD EPYC, Intel Xeon).", "r²SCAN single point of a reference in our DFT code, 2 runs (2 to 4 atoms): 3 to 5 s each on 8 vCPUs (AMD EPYC)."]}